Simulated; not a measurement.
{"formula": "Mn3GeI8", "space_group": "R-3m", "property": "refractive index and optical absorption", "method": {"name": "r²SCAN+U+rVV10 by independent particles, moved to HSE06's gap, without excitons, local fields, phonons or spin–orbit coupling", "program": "dft", "known_error": "We have no test on magnets, and in our tests on 54 other crystals with direct gaps over 1.2 eV, it missed the refractive index measured below the gap by 3% on average."}, "notes": ["In a magnet one shift for all transitions is crude, and those within an ion's own shell, which colour many such crystals, are missing. Local fields would lower the index and the absorption most for light polarised perpendicular to its layers. In our tests on four layered semiconductors, that index less the one within the layers was 0.2 to 0.6 too high, so a large birefringence may be half the real one, and a small one many times too small or of the wrong sign. If p, d or f levels of I form a band edge, spin–orbit coupling mixes them, which can brighten a weak or forbidden transition, though not one that parity forbids.", "Spin–orbit coupling, which is left out, narrows the band gap by an estimated 0.06 eV, and may move the onsets by as much.", "The onsets share the error of HSE06's gap. We have no test on such magnets, and in our tests on 44 magnetic insulators of 3d metals HSE06 missed the measured gap by 0.7 eV on average.", "The remaining notes are on the crystal's structure and ground state.", "In our tests on five chlorides and bromides, the gap in r²SCAN with a U was up to 1.5 eV too narrow.", "r²SCAN+U+rVV10 can choose the wrong magnetic order, or give one to a crystal that really has none."], "values": {"refractive_index_at_long_wavelengths": 2.32, "electronic_permittivity": 5.4, "refractive_index_at_589_nm": 2.47, "refractive_index_at_589_nm_by_polarisation": {"across c": 2.5, "along c": 2.39}, "birefringence_at_long_wavelengths": 0.086, "birefringence_at_589_nm": 0.118, "abbe_number": 12, "onset_of_direct_absorption_at_1_per_μm_eV": 3.4, "onset_above_band_gap_eV": 0.27, "onset_of_direct_absorption_at_10_per_μm_eV": 3.51, "direct_absorption_at_589_nm_per_μm": 0, "efficiency_of_an_ideal_solar_cell_0.5_μm_thick_by_direct_absorption_percent": 1.8}, "structure": {"cell": {"a": 8.335, "c": 20.613}, "sites": [["Mn", "9d", 0.5, 0, 0.5], ["Ge", "3b", 0, 0, 0.5], ["I", "6c", 0, 0, 0.2472], ["I", "18h", 0.1634, 0.8366, 0.0847]], "relaxed_in": "r²SCAN+U+rVV10 (U = 1.7 eV on Mn)", "starting_structure": "a calculated one from the Alexandria database"}, "ground_state": {"method": "r²SCAN+U+rVV10", "program": "dft", "energy_above_hull_meV_per_atom": 2, "magnetic_order": "antiferromagnetic"}, "notes_on_the_results": {"notes": ["Every transition is moved up by 0.48 eV, which makes the least direct gap 3.18 eV, as in HSE06. The band gap in HSE06 is 3.13 eV, and without phonons nothing is absorbed between the two.", "The transition across r²SCAN+U+rVV10's least direct gap is weak: its Kane energy 2|p|²/m is 0.06 eV, as a mean over polarisations (0.09 across c and 0.02 along c). The first transition at that point whose mean Kane energy is 1 eV or more lies 0.26 eV higher.", "The polarisations' onsets lie close together: their spread, from where one reaches 1 per μm to where all do, is 0.07 eV.", "Up to 10 eV, the mean ε₂, smoothed by 0.1 eV, has peaks of 3.9 at 3.8 eV, 8.4 at 4.9 eV, 6.6 at 7.2 eV and 5.2 at 9.0 eV.", "Sunlight (AM1.5G) offers 1.3 mA/cm² above the band gap of 3.13 eV, of which a film 500 nm thick on a mirror, with no reflection at its front, absorbs 0.7 by direct transitions. With only the radiative loss of a perfect absorber with that gap, a film's efficiency would be 1.8%.", "The remaining notes are on the crystal's structure and ground state.", "The crystal's relaxation began in space group C2/m with 12 atoms in the primitive cell, and ended within 0.03 Å of the higher symmetry of space group R-3m."]}, "run_times": {"this_property": ["HSE06 single point with band energies (24 atoms, 15 k-points, bands at 6 k-points, spin-polarised): 1.7 min on 32 vCPUs (AMD EPYC).", "PBEsol+U single point (24 atoms, 3 k-points, spin-polarised): 19 s on 4 vCPUs (Intel Xeon Platinum 8375C).", "HSE06 single point (24 atoms, 15 k-points, spin-polarised): 4.9 min on 32 vCPUs (AMD EPYC).", "r²SCAN+U+rVV10 single point with independent-particle optics (24 atoms, 49 k-points, 366 bands, k·p interpolation between the k-points, spin-polarised): 4.5 min on 16 vCPUs (Intel Xeon).", "r²SCAN+U+rVV10 single point with independent-particle optics (24 atoms, 49 k-points, 1 k-point for the optics, 87 empty bands, spin-polarised): 78 s on 16 vCPUs (Intel Xeon).", "Together these used 5.1 vCPU-hours."]}}